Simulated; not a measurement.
{"formula": "TaCl3", "space_group": "C2/m", "property": "relaxed structure and ground state", "method": {"name": "r²SCAN", "program": "VASP 6.6.1", "in_general": "The crystal is relaxed with density functional theory in VASP, a plane-wave PAW code, using r²SCAN, a meta-GGA functional, with spin. DFT starts from a learned potential's guess (PET-MAD or PET-OMat) where that lies near the starting structure, and from the starting structure too where the guess goes far. A few collinear magnetic orders are tried wherever a moment survives, and the relaxation keeps the starting symmetry unless such an order lowers it. All this is at 0 K, for perfectly ordered crystals, without zero-point energy, spin–orbit coupling, a Hubbard U or long-range dispersion forces. VASP gives the energies, forces and stresses, and our own optimiser moves the atoms and the cell, with the stress corrected for the finite cutoff.", "caveats": ["We have no measured structure of TaCl₃. This layered one is hypothetical, and may not be the solid that was measured."]}, "structure": {"cell": {"a": 6.2, "b": 9.867, "c": 6.625, "beta": 105.85}, "sites": [["Ta", "4g", 0, 0.1322, 0], ["Cl", "4i", 0.2487, 0, 0.2713], ["Cl", "8j", 0.2357, 0.3304, 0.2103]], "relaxed_in": "r²SCAN", "starting_structure": "a calculated one from the Alexandria database", "before_relaxation": {"space_group": "C2/m", "cell": {"a": 6.27, "b": 9.908, "c": 7.111, "beta": 105.27}, "sites": [["Ta", "4g", 0, 0.1333, 0], ["Cl", "4i", 0.2424, 0, 0.2536], ["Cl", "8j", 0.2338, 0.3306, 0.1957]]}}, "values": {"volume_Å3_per_atom": 24.37, "density_g_per_cm3": 4.89, "formation_energy_eV_per_atom": -1.431, "cohesive_energy_eV_per_atom": 4.36, "band_gap_eV": 0.6, "least_direct_gap_eV": 0.64, "magnetic_order": "none"}, "notes_on_the_results": {"notes": ["Relaxed TaCl₃: space group C2/m, 8 atoms in the primitive cell, 24.37 Å³ per atom, 4.89 g/cm³", "Neighbours: Ta has 6 Cl (2 at 2.41, 2 at 2.45 and 2 at 2.61 Å) and 1 Ta at 2.61 Å [TaCl₆ octahedron, angles 80 to 114°]. Cl1 has 2 Ta at 2.41 Å (66° apart). Cl2 has 2 Ta at 2.45 and 2.61 Å (100° apart).", "The strongest bonds, judged by their lengths, form layers, and the shortest contact between those is Cl–Cl at 3.71 Å.", "DFT ends in this structure both from the starting structure and from a learned potential's guess.", "Formation energy: −1.431 eV per atom, from bcc Ta (space group Im-3m) and Cl₂ molecules.", "Cohesive energy: 4.36 eV per atom, from free atoms. The elements' own are Ta 7.90, Cl 1.28. These all leave out spin–orbit coupling, which usually lowers a free atom's energy more than a bound one's, and so would probably lower the crystal's cohesive energy by up to about 0.14 eV per atom.", "Magnetism: no moments. No lower state came from starting with parallel or opposed spins.", "Band gap (r²SCAN): 0.60 eV, indirect, from the zone-boundary point k = (0, 1, 0) to a point near k = (0.2, 0.96, 0.35). The least direct gap is 0.64 eV, at the zone-boundary point k = (0, 1, 0). Here k is in the reciprocal axes of the conventional cell."]}, "run_times": {"this_calculation": ["The learned potential PET-MAD, first guess at the structure, which DFT may not use (8 atoms): 10 s on 4 vCPUs (AMD EPYC).", "VASP, r²SCAN single point, 6 runs (8 atoms): from 43 s (48 k-points, light settings) to 2.5 min (128 k-points) on 4 vCPUs (AMD EPYC), summing to 10 min.", "The learned potential PET-OMat, finite-difference Hessian to precondition DFT's relaxation, 4 runs (8 atoms): 9 to 10 s each on 4 vCPUs (AMD EPYC), summing to 38 s.", "VASP, r²SCAN relaxation, 2 runs (8 atoms): 2.7 min (60 k-points, 5 steps) and 2.9 min (100 k-points, 3 steps) on 16 vCPUs.", "VASP, r²SCAN relaxation, 2 runs (8 atoms, 24 k-points): 2.5 min (3 steps) and 6.3 min (7 steps) on 4 vCPUs (AMD EPYC).", "VASP, r²SCAN single point with band energies (8 atoms, 100 k-points, bands at 276 k-points): 2.5 min on 16 vCPUs (AMD EPYC).", "Together these used 3.5 vCPU-hours."]}}